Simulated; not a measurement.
{"formula": "ThIrSi3", "space_group": "I4mm", "property": "Mössbauer parameters", "of": {"nucleus": "193Ir"}, "method": {"name": "r²SCAN", "program": "dft", "known_error": "These runs use's own PAW data, which differ from the ground state's."}, "notes": ["Spin–orbit coupling is left out, which can move the gradients at and beside Th and Ir. In our tests it moved some heavy elements' by next to nothing, and Bi's in Bi₂Se₃ by over half."], "structure": {"cell": {"a": 4.269, "c": 9.719}, "sites": [["Th", "2a", 0, 0, 0], ["Ir", "2a", 0, 0, 0.3429], ["Si", "2a", 0, 0, 0.5875], ["Si", "4b", 0, 0.5, 0.234]], "relaxed_in": "r²SCAN", "starting_structure": "a calculated one from the Materials Project"}, "values": {"sites": {"Ir": {"isomer_shift_mm_per_s": 0.56, "quadrupole_splitting_mm_per_s": -0.67, "Vzz_1e21_V_per_m2": -4.34, "asymmetry": 0, "Vzz_axis": "along c (towards a neighbouring Si)"}}}, "ground_state": {"method": "r²SCAN", "program": "dft", "energy_above_hull_meV_per_atom": 0, "magnetic_order": "none"}, "notes_on_the_results": {"notes": ["The parameters are for atoms at rest. Velocities are for the γ ray of 73 keV. The splitting has the sign of eQVzz, for the ground level's tabulated quadrupole moment Q of +751 mb (Stone, IAEA, INDC(NDS)-0833, 2021).", "By Löwdin's projections in the DFT code, Ir's d orbitals hold 8.08 electrons, and dxy + dx²−y² − (dxz + dyz)/2 − dz² is −0.04, with z along the axis of Vzz. These counts move charge from anions to cations, so they compare only between sites with like neighbours, and to about 0.03 electron. A positive imbalance makes Vzz more positive, but uneven p orbitals, which aren't counted, often outweigh it.", "The isomer shift is against Ir metal, from the density at the nucleus by a straight line that is fitted to the measured shifts of 7 sites. So few sites make the known error itself unsure, and five of them are complex ions, which we calculated in salts of our own choice."]}, "run_times": {"this_property": ["r²SCAN single point with electric field gradients (5 atoms, 4,500 k-points): 72 s on 4 vCPUs (Intel Xeon).", "r²SCAN single point with electric field gradients on a coarser k-mesh as a check (5 atoms, 2,025 k-points): 21 s on 4 vCPUs (Intel Xeon).", "r²SCAN single point (5 atoms, 972 k-points): 12 s on 4 vCPUs (AMD EPYC).", "Together these used 7.0 vCPU-minutes."]}}